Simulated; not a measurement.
{"formula": "P2O5", "space_group": "Pnma", "property": "point defect", "of": {"defect": "F on O's site", "site": ["O", "4c", 0.1425, 0.25, 0.6635]}, "method": {"name": "HSE06 supercell at one k-point, with the atoms held where r²SCAN+rVV10 left them after a search in PBEsol, and corrected for its size", "program": "VASP 6.6.1, with our DFT code for the band gap and the permittivities, and pydefect 0.10.1 for the correction"}, "notes": ["Charges from +1 to −1 were calculated, in a supercell of 112 atoms whose images lie 11.5 Å apart. There, at one mean-value k-point, away from Γ, VASP relaxed 13 defect structures with PBEsol, and then, with r²SCAN+rVV10, the best at each charge that the defect held. A relaxation stops, often at its first step in the second functional, once it is predicted to gain under 4 meV more in the first or 8 meV in the second, and that gain is counted. One that runs out of steps may have up to 50 meV left. The size correction (after Kumagai and Oba) uses a static permittivity of 4.0 to 7.3 by axis. Of three sites it is on the one that is lowest at a charge of +1, by 1.87 and 2.08 eV in PBEsol. Its other charges were started only there, and on another site its levels may differ. Of the four sites that O has, only three were calculated.", "Only the nearest neighbours are listed, so longer bonds may be left out.", "The remaining notes are on the crystal's structure and ground state.", "The gap in r²SCAN+rVV10 is typically 20 to 30% too narrow, by our tests."], "caution": "Some of these results are doubtful; see the notes after them.", "values": {"host_band_gap_eV": 7.43, "stable_charges": [1, -1], "transition_levels": [{"charges": "+1/-1", "above_valence_band_eV": 4.55, "below_conduction_band_eV": 2.88}]}, "structure": {"cell": {"a": 9.1, "b": 4.899, "c": 7.108}, "sites": [["P", "4c", 0.0943, 0.25, 0.1581], ["P", "4c", 0.2619, 0.25, 0.7972], ["O", "4c", 0.1425, 0.25, 0.6635], ["O", "4c", 0.2257, 0.25, 0.0146], ["O", "4c", 0.4443, 0.25, 0.4133], ["O", "8d", 0.1299, 0.0017, 0.2905]], "relaxed_in": "r²SCAN+rVV10", "starting_structure": "a measured one from the Crystallography Open Database"}, "ground_state": {"method": "r²SCAN+rVV10", "program": "our DFT code", "energy_above_hull_meV_per_atom": 0, "magnetic_order": "none"}, "notes_on_the_results": {"notes": ["VASP then ran HSE06 on three of the defect's structures and on the perfect cell, with the atoms held. Those are the states that were stable in r²SCAN or might become so, and the hybrid hasn't tested any other charge. The valence-band top is the perfect cell's highest level, moved by r²SCAN's step from its k-point to the true top, and the gap of 7.4 eV is HSE06's by our DFT code.", "As the Fermi level rises through the gap, the defect's charge goes from +1 to −1. (+1/−1) lies 4.55 eV above the valence-band top and 2.88 eV below the conduction-band bottom. It takes more than one electron at once (negative U), and there the charge 0 lies 0.23 eV higher.", "Counting from the valence-band top, the study from r²SCAN+rVV10's energies, in the same gap, has (+1/−1) at 4.51 eV.", "At a charge of +1, it has 1 P at 1.51 Å, where O had 1 P at 1.44 Å. At a charge of −1, it has 1 P at 1.64 Å, where O had 1 P at 1.44 Å, and lies 0.9 Å off the site.", "HSE06 often makes so wide a gap too narrow, by a few tenths of an eV or, in the widest, by over 2 eV, so levels may lie further from one edge or both than is given, and one just inside the true gap may be missed."], "on_the_method": {"known_error": "Twenty donors' levels were 0.13 eV from measured ones on average, but the eight deeper than 0.1 eV were 0.3 off and the worst 1.2."}}, "run_times": {"this_property": ["Our DFT code, r²SCAN single point, 2 runs (28 atoms): 11 s (36 k-points) and 23 s (120 k-points) on 4 vCPUs (Intel Xeon 6975P-C).", "Our DFT code, r²SCAN single point with band energies, 3 runs (28 atoms): from 11 s (72 k-points, bands at 4 k-points) to 34 s (36 k-points, bands at 65 k-points) on 4 vCPUs, summing to 62 s.", "Our DFT code, HSE06 single point with band energies (28 atoms, 16 k-points, bands at 2 k-points): 65 s on 16 vCPUs (AMD EPYC).", "Our DFT code, r²SCAN DFPT Γ-point phonons, permittivity and Born charges with their ground state (28 atoms, 36 k-points, further k-points of its own for the field's response): 40 s on 16 vCPUs (AMD EPYC).", "pydefect, finite-size charge corrections, 14 runs: 2 to 4 s each on 4 vCPUs (AMD EPYC), summing to 46 s.", "Its runs, timed or not, include those on the perfect crystal, and the semilocal search for the defect's structures."]}}